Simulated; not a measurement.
{"formula": "Sr3LaMn2Ti2O12", "space_group": "R-3m", "property": "Bader charges", "method": {"name": "r²SCAN+U (U = 1.7 eV on Mn and 1.4 eV on Ti), with Bader's analysis of the density", "program": "our DFT code", "known_error": "In our tests on over 100 crystals, our DFT code's and VASP's mean charges of an element differed by 0.01 e in the median, and by about 0.3 e at most, in perchlorates, where our DFT code's match a calculation with all the electrons."}, "notes": ["Sites are numbered by element in the order of the structure's list, and are given only where an element's atoms differ by 0.05 e or more.", "A Bader charge is not an oxidation state: in a salt it's usually smaller, and in an alloy it also counts how the atoms share the space.", "Our own script averages the atoms' charges, and gives any maximum of the density on a bond between two like atoms of a non-metal or metalloid to those atoms.", "The remaining notes are on the crystal's structure and ground state.", "In our tests on oxides, the gap in r²SCAN with a U missed measured ones by 0.5 eV on average, and was about as often too wide as too narrow.", "r²SCAN+U can choose the wrong magnetic order, or give one to a crystal that really has none."], "caution": "The crystal's structure or ground state is in some doubt; see the notes after the results.", "structure": {"cell": {"a": 5.497, "c": 26.894}, "sites": [["Sr", "3a", 0, 0, 0], ["Sr", "6c", 0, 0, 0.2489], ["La", "3b", 0, 0, 0.5], ["Mn", "6c", 0, 0, 0.1254], ["Ti", "6c", 0, 0, 0.3753], ["O", "9d", 0.5, 0, 0.5], ["O", "9e", 0.5, 0, 0], ["O", "18h", 0.1646, 0.8354, 0.5817]], "relaxed_in": "r²SCAN+U (U = 1.7 eV on Mn and 1.4 eV on Ti)", "starting_structure": "a calculated one from the Alexandria database"}, "values": {"mean_charges_e": {"Sr": 1.63, "La": 2.18, "Mn": 1.93, "Ti": 2.37, "O": -1.31}, "charges_of_unlike_sites_e": {"O1": -1.27, "O2": -1.34, "O3": -1.31}, "mean_basin_volumes_Å3": {"Sr": 15.4, "La": 17.4, "Mn": 6.8, "Ti": 6.6, "O": 12.0}}, "ground_state": {"method": "r²SCAN+U", "program": "our DFT code", "energy_above_hull_meV_per_atom": 16, "magnetic_order": "antiferromagnetic"}, "notes_on_the_results": {"notes": ["The remaining notes are on the crystal's structure and ground state.", "Another structure of this formula, one from the Materials Project in space group P1, lies 5 meV per atom below the crystal.", "In its magnetic order, a distortion strains the crystal by up to 1.5% and shifts atoms by up to 0.10 Å, which is averaged out in the structure that is given."]}, "run_times": {"this_property": ["Our DFT code, r²SCAN+U single point with Bader charges (40 atoms, 105 k-points, spin-polarised): 70 s on 16 vCPUs (AMD EPYC)."]}}